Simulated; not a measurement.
{"formula": "Nb3Al2C", "space_group": "P4_132", "property": "vacancy", "of": {"defect": "Nb vacancy", "charge": 0}, "method": {"name": "r²SCAN supercell, relaxed in a fixed cell", "program": "dft", "known_error": "In 25 pure metals the vacancy's energy was 0.3 eV from the measured one on average and up to 1.1 eV off; no alloy or metallic compound was checked, and of magnetic compounds only two oxides, whose O vacancies were 0.3 and 0.9 eV too high."}, "notes": ["Those differ slightly, which adds to the error of any difference between the runs, and can by itself fail a check.", "It is in a supercell of 48 atoms that repeats every 10.0 Å.", "In the compound the chemical potential of Nb is at most its element's, and wherever it is lower, the vacancy costs less by as much."], "caution": "Some of these results are doubtful; see the notes after them.", "values": {"formation_energy_with_its_atom_put_in_its_element_eV": 4.02, "the_same_with_no_atom_moved_eV": 4.22, "element_as": "bcc Nb (space group Im-3m)", "change_of_net_moment_muB": 0.0}, "structure": {"cell": {"a": 7.095}, "sites": [["Nb", "12d", 0.125, 0.2055, 0.4555], ["Al", "8c", 0.0707, 0.0707, 0.0707], ["C", "4a", 0.375, 0.375, 0.375]], "relaxed_in": "r²SCAN", "starting_structure": "a calculated one from the Materials Project"}, "ground_state": {"method": "r²SCAN", "program": "dft", "energy_above_hull_meV_per_atom": 0, "magnetic_order": "none"}, "notes_on_the_results": {"notes": ["The energy with no atom moved is rough, since it adds the gain by relaxing as found on the relaxation's coarser k-points.", "Relaxing moves the nearest atoms: 2 C by 0.02 Å outwards.", "The final run's finer k-points raised the vacancy's energy by 0.09 eV, which is included. A learned potential (PET-OMat) gave DFT its first guess, and found no other low minimum by pushing the atoms around this vacancy. The potential also relaxed nearby atoms of other elements into the empty site. Only its lowest result was a further starting structure for DFT, with one Al moved in from 2.9 Å away. That gave no clearly lower form. Also relaxed: the same site from a starting structure with another element's atom in the empty site, 0.07 eV higher (its largest move is Al's 2.94 Å and its shortest new contact is Al–C at 2.15 Å)."]}, "run_times": {"this_property": ["The learned potential PET-OMat, relaxations of a supercell with a vacancy (47 atoms, 1 defect position): 20 s on 16 vCPUs (Intel Xeon).", "r²SCAN relaxation in a fixed cell, 2 runs (3×3×3 k-mesh, 5 steps): 2.0 min (47 atoms) and 2.0 min (48 atoms) on 16 vCPUs (AMD EPYC).", "r²SCAN single point, 5 runs: from 11 s (24 atoms, 432 k-points) to 2.1 min (47 atoms, 6×6×6 k-mesh) on 16 vCPUs (AMD EPYC), summing to 5.2 min.", "r²SCAN single point (24 atoms, 54 k-points): 6 s on 4 vCPUs (AMD EPYC).", "r²SCAN relaxation in a fixed cell (47 atoms, 3×3×3 k-mesh, 5 steps): 81 s on 16 vCPUs (Intel Xeon).", "r²SCAN single point, 2 runs (47 atoms, 3×3×3 k-mesh, spin-polarised): 4.7 to 4.8 min each on 4 vCPUs (Intel Xeon).", "r²SCAN single point (47 atoms, 6×6×6 k-mesh): 7.1 min on 16 vCPUs (Intel Xeon).", "Together these used 5.5 vCPU-hours.", "Its runs, timed or not, include those on the perfect crystal, but not any shared ones behind its element's energy.", "Besides those, the learned potential PET-OMat, relaxations with an atom of another element moved into the empty site: 4 min on 16 vCPUs (AMD EPYC), for 64 vacancies at once."]}}